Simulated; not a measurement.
{"formula": "AgMnPO4", "space_group": "P-1", "property": "band gap and magnetic moments under pressure", "method": {"name": "r²SCAN+U (U = 1.7 eV on Mn), from cells of slightly less and more volume with the shape and atoms relaxed, at 0 K", "program": "dft", "known_error": "In our tests of r²SCAN on nine mostly stiff crystals without moments, the gap's dE/d ln V was on average 1.0 eV from the measured one and its dE/dP 7 meV per GPa, though a soft crystal's error per GPa can be many times that, and those tests say nothing of a magnet's slopes."}, "notes": ["The remaining notes are on the crystal's structure and ground state.", "In our tests on oxides, the gap in r²SCAN with a U missed measured ones by 0.5 eV on average, and was about as often too wide as too narrow.", "r²SCAN+U can choose the wrong magnetic order, or give one to a crystal that really has none."], "structure": {"cell": {"a": 5.73, "b": 6.645, "c": 9.69, "alpha": 74.33, "beta": 80.47, "gamma": 77.67}, "sites": [["Ag", "2i", 0.1748, 0.4772, 0.2587], ["Ag", "2i", 0.3066, 0.6247, 0.6224], ["Mn", "2i", 0.2182, 0.8313, 0.9286], ["Mn", "2i", 0.339, 0.9341, 0.288], ["P", "2i", 0.1865, 0.1503, 0.5881], ["P", "2i", 0.3113, 0.2907, 0.9632], ["O", "2i", 0.0742, 0.7365, 0.3764], ["O", "2i", 0.1301, 0.1627, 0.9421], ["O", "2i", 0.2193, 0.1229, 0.4343], ["O", "2i", 0.2275, 0.5272, 0.904], ["O", "2i", 0.2327, 0.9326, 0.6988], ["O", "2i", 0.3455, 0.2357, 0.1265], ["O", "2i", 0.372, 0.2807, 0.6036], ["O", "2i", 0.4343, 0.7825, 0.1112]], "relaxed_in": "r²SCAN+U (U = 1.7 eV on Mn)", "starting_structure": "a calculated one from the Materials Project"}, "values": {"gap_slope_with_pressure_meV_per_GPa": 18.5, "gap_slope_with_log_volume_eV": -1.32, "least_direct_gap_slope_with_log_volume_eV": -1.32, "log_moment_slope_with_log_volume": 0.05, "hydrostatic_bulk_modulus_GPa": 71.5}, "ground_state": {"method": "r²SCAN+U", "program": "dft", "energy_above_hull_meV_per_atom": 0, "band_gap_eV": 2.17, "magnetic_order": "antiferromagnetic"}, "notes_on_the_results": {"notes": ["With 2% less and more volume (steps of 0.02 in ln V), and the shape and atoms relaxed, in the same magnetic order, the pressure changes by +1.57 and −1.29 GPa, which is a bulk modulus of 71.5 GPa. Each 1% of volume changes a by 0.75%, b by 0.04% and c by 0.15%, and the angles too.", "The r²SCAN+U gap changes by +28 meV when squeezed and by −25 meV when stretched, so dE/d ln V is −1.32 eV and dE/dP is 18.5 meV per GPa.", "The gap stays direct, so the least direct gap has nearly the same slope.", "The integral of the spin density's size, which is 0.70 μB per atom, changes by −0.10% when squeezed and by +0.09% when stretched, so d ln m/d ln V is 0.05."]}, "run_times": {"this_property": ["r²SCAN+U relaxation in a fixed cell, 11 runs (56 atoms, 72 k-points, spin-polarised): from 2.6 min (4 steps) to 4.0 min (6 steps) on 16 vCPUs (AMD EPYC), summing to 36 min.", "r²SCAN+U single point with band energies, 3 runs (56 atoms, 72 k-points, bands at 49 k-points, spin-polarised): 2.0 to 3.2 min each on 16 vCPUs (AMD EPYC), summing to 8.1 min.", "Together these used 12 vCPU-hours."]}}